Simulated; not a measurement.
{"formula": "Ti12PdZn3", "space_group": "P4/mmm", "property": "a calculation that gave no result", "of": {"calculation": "magnetocrystalline anisotropy", "settings": {"functional": "r2SCAN", "self-consistent": false}}, "method": {"name": "magnetocrystalline anisotropy, for the crystal as relaxed in r²SCAN", "program": "dft"}, "notes": ["The remaining notes are on the crystal's structure and ground state.", "r²SCAN can give a metal moments that are too large, or that the real one lacks, and can choose the wrong order."], "caution": "The crystal's structure or ground state is in some doubt; see the notes after the results.", "structure": {"cell": {"a": 3.997, "c": 16.23}, "sites": [["Ti", "1a", 0, 0, 0], ["Ti", "1b", 0, 0, 0.5], ["Ti", "2g", 0, 0, 0.2527], ["Ti", "4i", 0, 0.5, 0.1278], ["Ti", "4i", 0, 0.5, 0.3762], ["Pd", "1c", 0.5, 0.5, 0], ["Zn", "1d", 0.5, 0.5, 0.5], ["Zn", "2h", 0.5, 0.5, 0.2516]], "relaxed_in": "r²SCAN", "starting_structure": "a calculated one from the Alexandria database"}, "ground_state": {"method": "r²SCAN", "program": "dft", "energy_above_hull_meV_per_atom": 58, "magnetic_order": "ferrimagnetic", "kind_of_order_is_decided_in_this_method": false}, "notes_on_the_results": {"notes": ["The anisotropy is not settled, since the spins' response to spin–orbit coupling could not be solved.", "The remaining notes are on the crystal's structure and ground state.", "The magnetic order is undecided, since the lowest states are too close to rank with confidence.", "In its magnetic order, a distortion shifts atoms by up to 0.04 Å, which is averaged out in the structure that is given."]}, "run_times": {"this_calculation": ["r²SCAN single point with force-theorem magnetic anisotropy, stopped by an error (16 atoms, 168 k-points, spin-polarised): 4.2 min on 16 vCPUs (Intel Xeon)."]}}